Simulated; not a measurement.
{"formula": "MoSeS", "space_group": "P-3m1", "property": "point defect", "of": {"defect": "Se on Mo's site"}, "method": {"name": "DD-RSH-CAM supercell at one k-point, with the atoms held where r²SCAN+rVV10 left them after a search in PBEsol, and corrected for its size", "program": "VASP 6.6.1, with our DFT code for the band gap and the permittivities, and pydefect 0.10.1 for the correction", "known_error": "This sort of defect wasn't checked systematically, but donors' levels deeper than 0.1 eV were 0.4 eV from measured ones on average, and anion vacancies' 0.2 eV."}, "notes": ["Charges from +2 to −2 were calculated, in a supercell of 54 atoms whose images lie 9.7 Å apart. There, at one mean-value k-point, away from Γ, VASP relaxed 21 defect structures with PBEsol, and then, with r²SCAN+rVV10, the best at each charge that the defect held. A relaxation stops, often at its first step in the second functional, once it is predicted to gain under 4 meV more in the first or 8 meV in the second, and that gain is counted. One that runs out of steps may have up to 50 meV left. The size correction (after Kumagai and Oba) uses a static permittivity of 6.1 to 15.8 by axis.", "Only the nearest neighbours are listed, so longer bonds may be left out."], "caution": "The crystal's structure or ground state is in some doubt; see the notes after the results.", "values": {"host_band_gap_eV": 1.27, "stable_charges": [0, -1], "transition_levels": [{"charges": "0/-1", "above_valence_band_eV": 0.62, "below_conduction_band_eV": 0.65}]}, "structure": {"cell": {"a": 3.241, "c": 12.871}, "sites": [["Mo", "2c", 0, 0, 0.2375], ["Se", "2d", "1/3", "2/3", 0.3688], ["S", "2d", "1/3", "2/3", 0.1193]], "relaxed_in": "r²SCAN+rVV10", "starting_structure": "a calculated one from the Materials Project"}, "ground_state": {"method": "r²SCAN+rVV10", "program": "our DFT code", "energy_above_hull_meV_per_atom": 16, "magnetic_order": "none"}, "notes_on_the_results": {"notes": ["VASP then ran DD-RSH-CAM on five of the defect's structures and on the perfect cell, with the atoms held. Those are the states that were stable in r²SCAN or might become so, and the hybrid hasn't tested any other charge. The valence-band top is the perfect cell's highest level, moved by r²SCAN's step from its k-point to the true top, and the gap of 1.3 eV is DD-RSH-CAM's by our DFT code. DD-RSH-CAM's share of exact exchange falls from 100% at short range to 8% at long range, which is the inverse of the crystal's electronic permittivity, and is half way between at 0.4 Å. Where a band edge is made of d levels whose shell isn't full, DD-RSH-CAM's gap can be far too wide: by 1 to 3 eV in the monoxides from MnO to NiO (Liu et al., 2020, J. Phys.: Condens. Matter 32, 015502). In our tests it is 0.7 eV too wide in TiO₂, whose shell is empty, and in LiCoO₂, whose cobalt has no moment, it is 6.5 eV where HSE06 gives 4.2.", "As the Fermi level rises through the gap, the defect's charge goes from 0 to −1. (0/−1) lies 0.62 eV above the valence-band top and 0.65 eV below the conduction-band bottom. No positive state was found to be stable in the gap (though the crossing (+1/0) lies only 0.05 eV inside the valence band).", "Counting from the valence-band top, the study from r²SCAN+rVV10's energies, in HSE06's gap of 1.3 eV, has (0/−1) at 0.61 eV; (−1/−2) at 1.18 eV. That puts (0/−1) 0.68 eV and (−1/−2) 0.12 eV below HSE06's conduction-band bottom.", "At a charge of 0, it has 3 S at 2.37 to 2.85 Å, 2 Se at 2.52 Å and 2 Mo at 2.72 Å, where Mo had 3 S at 2.41 Å and 3 Se at 2.52 Å (of which 1 Se is now 3.34 Å away), and lies 0.7 Å off the site. At a charge of −1, with one unpaired electron and 62% of the atoms' spin on two Mo, it has 2 S at 2.37 Å, 2 Se at 2.54 Å and 2 Mo at 2.73 Å, where Mo had 3 S at 2.41 Å and 3 Se at 2.52 Å (of which 1 Se is now 3.24 Å away and 1 S is now 2.92 Å away), and lies 0.7 Å off the site.", "The remaining notes are on the crystal's structure and ground state.", "At its size, the gap in r²SCAN+rVV10 is typically 20 to 40% too narrow, by our tests, and can be under half the real one."]}, "run_times": {"this_property": ["Our DFT code, r²SCAN DFPT permittivity and Born charges with their ground state (6 atoms, 225 k-points, further k-points of its own for the field's response): 40 s on 4 vCPUs (Intel Xeon).", "Our DFT code, RPA@r²SCAN dielectric matrix at one q-point with its ground state (6 atoms, 9 k-points, 1,051 empty bands, 150 eV screening cutoff): 7 s on 16 vCPUs (AMD EPYC).", "Our DFT code, DD-RSH-CAM single point, 2 runs (6 atoms, 225 k-points): 22 to 32 s each on 16 vCPUs.", "Our DFT code, DD-RSH-CAM's screened stand-in single point with band energies (6 atoms, 225 k-points, bands at 3 k-points): 82 s on 16 vCPUs (Intel Xeon).", "Our DFT code, r²SCAN single point, 2 runs (6 atoms): 4 s (98 k-points) and 16 s (432 k-points) on 4 vCPUs.", "Our DFT code, r²SCAN single point with band energies, 4 runs (6 atoms, 225 k-points): from 3 s (bands at 21 k-points) to 8 s (bands at 31 k-points) on 4 vCPUs, summing to 25 s.", "Our DFT code, HSE06 single point with band energies (6 atoms, 225 k-points, bands at 3 k-points): 1.7 min on 16 vCPUs (Intel Xeon).", "Our DFT code, HSE06 single point (6 atoms, 225 k-points): 18 s on 16 vCPUs (AMD EPYC).", "Our DFT code, r²SCAN DFPT Γ-point phonons, permittivity and Born charges with their ground state (6 atoms, 225 k-points, further k-points of its own for the field's response): 49 s on 4 vCPUs (Intel Xeon 6975P-C).", "pydefect, finite-size charge corrections, 31 runs: 2 to 4 s each on 4 vCPUs, summing to 72 s.", "Its runs, timed or not, include those on the perfect crystal, and the semilocal search for the defect's structures."]}}